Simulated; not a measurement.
{"material": "amorphous SiO₂/largely crystalline HfO₂ with an oxide layer of 50% Li and 50% Ta", "family": "dipole layers between amorphous silica and largely crystalline hafnia", "design": {"dopant": "Li", "codopant": "Ta", "share": 50}, "added_cations_1e14_per_cm2": {"Li": 3.63, "Ta": 3.63}, "method": "Learned potentials made this structure. NEP89 quenched the two films, and PET-MAD relaxed them, and then, with every mass set to 25 u, melted the middle of the stack at 5000 K, held it at 3200 K for 4.5 ps, cooled it to 1400 K in 9 ps and then to 100 K, and relaxed it. r²SCAN at 500 eV (PAW, Γ point, dipole correction) then relaxed it for up to 12 steps, towards 0.12 eV/Å. Atoms tagged 0 stayed where the potentials put them, and those tagged 2 moved as one body. The undoped stacks' and crystalline oxides' values were calculated beforehand in the DFT code, with the same PAW files. A threshold shift is the vacuum step of a blank, which is the same stack with a layer of HfO₂, less this stack's.", "check_against_measurements": "This method missed its check: for six elements, differences between mean shifts were 0.32 V off, where 0.25 was allowed and predicting no change gives 0.44. That supports a large change's direction, and not its size. The other quantities are unchecked. No measured shift was compared for Li.", "limits": "There is no silicon channel, gate metal or fixed charge, and the layer was put at the interface by hand. The potentials have no explicit long-range electrostatics. PET-MAD's energies favour large dipoles more than r²SCAN's do, so it probably exaggerates differences between layers. The slab's free faces can set its gap. The melt's height is fixed by an assumed volume for each oxide, which the added thickness mostly repeats.", "note": "This is one small glass. Its step scatters from glass to glass by 0.6 to 1.2 V, depending on the layer, so only the mean of many is a prediction. A state's shares are as the DFT code divides it among the atoms, and another division would give other shares.", "zero_of_the_shifts": "The blank only adds HfO₂ to HfO₂, which should shift nothing, yet its vacuum step lies 0.26 ± 0.05 V from that of the stack with no layer, for an unknown cause. So the zero of these shifts is unsure by about that much, and those from the blank were mostly more negative than the measured ones.", "threshold_shift_of_all_cells_V": {"mean": -0.584, "standard_error": 0.069, "cells": 128, "mean_from_the_stack_with_no_layer": -0.319}, "r2SCAN": {"vacuum_step_hafnia_less_silica_eV": -0.815, "slab_gap_eV": 3.741, "highest_filled_state_shares": {"O": 0.95, "Si": 0.0, "Hf": 0.05, "Ta": 0.0, "Li": 0.0}, "lowest_empty_state_shares": {"O": 0.36, "Si": 0.0, "Hf": 0.24, "Ta": 0.39, "Li": 0.0}, "threshold_shift_V": -0.136, "largest_force_left_eV_per_angstrom": 0.115, "dopants": {"Li": {"effective_coordination_number": 2.85, "oxygen_bond_angstrom": 1.95, "share_of_its_oxygens_on_Si": 0.45, "share_of_its_oxygens_on_Hf": 0.64}, "Ta": {"effective_coordination_number": 5.18, "oxygen_bond_angstrom": 1.946, "share_of_its_oxygens_on_Si": 0.19, "share_of_its_oxygens_on_Hf": 0.71}}, "Si_O_Si_bridges": 44, "oxygens_on_one_Si": 8, "O_O_bonds": 0}, "structure_from_the_learned_potentials": {"cell_angstrom": [10.5, 10.5, 29.0], "elements": "O O O O Si O O Si O O O Si O O Si O O Si O O O O O O O O O O Si O Si O Si O O Si O Si O O O O Si O Si O O Si O O Si Si Si O O Si O O O O O Si Si O Si Si O Si Si Si O O O O O O O O O O Hf Hf Hf Hf Hf O Hf O O Hf Hf O O O O O O O O Hf O O O Hf Hf O Hf O O Hf Hf O Hf O O Hf O O O O O O Hf O O Hf Hf Hf O O Hf Hf Hf O Hf O O O O O O O O O O O O Ta O O Li Li O O O Ta Ta O Ta O Li O Li O", "tags": "01000010101100001000110010110110011101110110101010101000111111100011011021212121222121112212122222112212122111122221211112211211211122221111122111111111111111111111", "positions_angstrom": [[1.927, 1.31, 7.842], [9.914, 9.599, 14.838], [3.949, 4.829, 6.07], [0.362, 1.265, 5.721], [1.901, 1.433, 6.209], [4.692, 8.739, 5.586], [7.693, 5.771, 12.448], [2.369, 4.428, 6.2], [0.377, 9.871, 12.384], [0.579, 6.617, 7.644], [10.135, 3.56, 11.943], [3.144, 5.213, 12.44], [9.398, 4.539, 7.421], [5.057, 4.369, 8.271], [8.849, 8.543, 6.266], [2.846, 0.21, 5.694], [2.227, 8.447, 11.159], [0.757, 1.27, 8.958], [10.086, 7.746, 5.545], [2.122, 8.178, 6.065], [6.574, 7.83, 11.317], [6.725, 3.225, 12.715], [7.41, 8.107, 5.633], [7.438, 3.297, 8.647], [5.422, 2.901, 10.469], [5.612, 6.641, 6.88], [4.437, 7.999, 9.731], [2.025, 4.52, 11.481], [5.364, 5.053, 6.84], [9.366, 2.993, 20.241], [5.229, 2.864, 12.094], [6.166, 9.104, 7.704], [8.04, 3.655, 7.17], [0.78, 3.552, 14.42], [0.134, 5.038, 9.756], [9.016, 8.198, 9.44], [9.86, 1.13, 8.153], [0.914, 9.331, 10.947], [6.911, 10.223, 12.281], [0.867, 2.592, 9.882], [2.357, 2.89, 5.647], [8.156, 9.444, 10.031], [0.15, 0.098, 13.829], [6.804, 4.389, 6.359], [10.08, 3.115, 13.511], [1.598, 4.3, 7.656], [4.406, 9.067, 12.279], [5.981, 8.136, 6.397], [2.603, 5.783, 13.848], [1.528, 5.65, 5.446], [6.795, 9.428, 10.892], [9.491, 1.085, 6.566], [6.115, 3.921, 9.419], [8.904, 10.156, 6.114], [3.611, 9.394, 7.892], [0.962, 7.053, 6.127], [4.232, 4.018, 12.665], [10.456, 8.344, 10.111], [8.471, 6.77, 9.98], [1.126, 0.088, 9.972], [6.427, 5.265, 10.262], [7.287, 6.396, 10.997], [3.768, 7.995, 11.217], [8.875, 8.168, 7.84], [4.966, 9.235, 8.783], [0.256, 5.11, 8.159], [3.879, 6.456, 11.705], [7.404, 4.511, 13.467], [3.306, 9.262, 6.293], [0.7, 3.917, 10.783], [5.658, 10.148, 9.943], [8.444, 2.309, 6.346], [2.52, 6.54, 23.492], [5.839, 2.958, 16.321], [2.516, 1.291, 23.495], [4.759, 1.425, 12.596], [6.017, 8.98, 23.551], [8.348, 1.652, 18.345], [4.264, 1.33, 21.541], [4.175, 0.507, 17.644], [9.518, 5.169, 22.021], [4.268, 2.584, 23.125], [0.769, 7.832, 23.123], [0.579, 5.86, 18.766], [7.766, 7.833, 23.122], [1.139, 0.391, 17.795], [0.977, 9.525, 19.256], [1.223, 7.719, 18.733], [7.767, 1.333, 21.54], [0.768, 2.582, 23.124], [2.49, 6.749, 15.57], [2.518, 8.981, 23.554], [2.986, 8.714, 16.139], [0.769, 4.054, 21.735], [0.764, 1.332, 21.539], [2.518, 3.732, 23.552], [9.516, 6.537, 23.493], [7.765, 6.583, 21.538], [2.991, 2.484, 19.231], [5.958, 4.916, 16.557], [6.016, 6.54, 23.493], [9.518, 3.728, 23.546], [4.246, 7.824, 18.497], [2.52, 10.419, 22.026], [10.267, 1.914, 19.047], [6.017, 1.291, 23.495], [6.017, 5.169, 22.022], [6.529, 9.845, 17.176], [9.473, 5.481, 19.89], [7.863, 6.372, 18.997], [4.308, 6.144, 19.41], [7.767, 9.306, 21.735], [6.018, 10.42, 22.025], [9.518, 8.977, 23.546], [6.018, 3.731, 23.55], [7.839, 9.993, 18.719], [4.265, 6.581, 21.536], [9.751, 1.475, 13.518], [9.337, 9.301, 17.541], [2.684, 10.34, 19.932], [4.311, 4.676, 17.899], [4.267, 4.054, 21.735], [4.267, 7.831, 23.123], [1.522, 0.598, 14.561], [2.477, 5.322, 19.721], [7.768, 2.584, 23.123], [7.486, 3.201, 19.5], [5.782, 1.055, 16.236], [4.268, 9.304, 21.736], [5.658, 2.442, 19.328], [2.541, 0.214, 16.266], [5.204, 8.162, 16.746], [9.519, 10.419, 22.023], [0.771, 9.305, 21.736], [2.518, 5.169, 22.023], [7.767, 4.056, 21.734], [9.502, 6.57, 17.573], [5.927, 10.452, 19.86], [6.152, 5.333, 19.919], [9.735, 10.456, 19.855], [4.216, 0.548, 15.053], [9.518, 1.287, 23.496], [0.767, 6.58, 21.538], [0.692, 3.609, 18.286], [7.522, 4.425, 17.952], [1.848, 5.421, 16.988], [7.628, 8.226, 19.396], [2.627, 3.651, 17.823], [6.717, 0.707, 14.561], [4.486, 6.405, 15.93], [0.096, 5.004, 15.452], [6.651, 7.185, 14.118], [2.687, 2.456, 16.433], [5.504, 8.741, 14.726], [8.77, 3.915, 14.1], [4.379, 1.059, 19.484], [9.532, 8.088, 16.048], [8.05, 7.536, 15.262], [5.321, 10.227, 13.529], [6.487, 6.735, 17.448], [2.267, 2.548, 14.549], [0.506, 7.068, 15.353], [7.813, 1.232, 13.164], [6.536, 5.166, 14.64]]}, "structure_after_r2SCAN": {"cell_angstrom": [10.5, 10.5, 29.0], "elements": "O O O O Si O O Si O O O Si O O Si O O Si O O O O O O O O O O Si O Si O Si O O Si O Si O O O O Si O Si O O Si O O Si Si Si O O Si O O O O O Si Si O Si Si O Si Si Si O O O O O O O O O O Hf Hf Hf Hf Hf O Hf O O Hf Hf O O O O O O O O Hf O O O Hf Hf O Hf O O Hf Hf O Hf O O Hf O O O O O O Hf O O Hf Hf Hf O O Hf Hf Hf O Hf O O O O O O O O O O O O Ta O O Li Li O O O Ta Ta O Ta O Li O Li O", "tags": "01000010101100001000110010110110011101110110101010101000111111100011011021212121222121112212122222112212122111122221211112211211211122221111122111111111111111111111", "positions_angstrom": [[1.927, 1.31, 7.842], [9.905, 9.538, 14.785], [3.949, 4.829, 6.07], [0.362, 1.265, 5.721], [1.901, 1.433, 6.209], [4.692, 8.739, 5.586], [7.79, 5.674, 12.376], [2.369, 4.428, 6.2], [0.329, 9.763, 12.32], [0.579, 6.617, 7.644], [10.079, 3.518, 11.905], [3.128, 5.171, 12.385], [9.398, 4.539, 7.421], [5.057, 4.369, 8.271], [8.849, 8.543, 6.266], [2.846, 0.21, 5.694], [2.238, 8.419, 11.077], [0.757, 1.27, 8.958], [10.086, 7.746, 5.545], [2.122, 8.178, 6.065], [6.596, 7.767, 11.341], [6.706, 3.176, 12.66], [7.41, 8.107, 5.633], [7.438, 3.297, 8.647], [5.406, 2.854, 10.42], [5.612, 6.641, 6.88], [4.474, 7.955, 9.688], [1.99, 4.484, 11.458], [5.364, 5.053, 6.84], [9.275, 2.86, 20.093], [5.211, 2.821, 12.042], [6.166, 9.104, 7.704], [8.04, 3.655, 7.17], [0.775, 3.45, 14.336], [0.11, 5.025, 9.75], [9.007, 8.153, 9.431], [9.86, 1.13, 8.153], [0.905, 9.274, 10.887], [6.909, 10.177, 12.274], [0.87, 2.577, 9.883], [2.357, 2.89, 5.647], [8.162, 9.388, 10.052], [0.118, 0.021, 13.746], [6.804, 4.389, 6.359], [10.045, 3.032, 13.461], [1.598, 4.3, 7.656], [4.408, 9.019, 12.206], [5.981, 8.136, 6.397], [2.571, 5.735, 13.782], [1.528, 5.65, 5.446], [6.793, 9.368, 10.898], [9.491, 1.085, 6.566], [6.106, 3.9, 9.41], [8.904, 10.156, 6.114], [3.611, 9.394, 7.892], [0.962, 7.053, 6.127], [4.214, 3.978, 12.608], [10.463, 8.264, 10.065], [8.444, 6.716, 9.915], [1.093, 0.054, 9.94], [6.386, 5.234, 10.276], [7.302, 6.338, 10.976], [3.77, 7.949, 11.157], [8.875, 8.168, 7.84], [4.966, 9.235, 8.783], [0.256, 5.11, 8.159], [3.853, 6.408, 11.636], [7.411, 4.453, 13.405], [3.306, 9.262, 6.293], [0.661, 3.898, 10.773], [5.665, 10.118, 9.953], [8.444, 2.309, 6.346], [2.429, 6.386, 23.322], [5.747, 2.925, 16.143], [2.425, 1.137, 23.325], [4.724, 1.384, 12.524], [5.927, 8.826, 23.38], [8.308, 1.546, 18.16], [4.174, 1.177, 21.37], [4.114, 0.323, 17.495], [9.428, 5.015, 21.85], [4.177, 2.43, 22.955], [0.678, 7.679, 22.952], [0.505, 5.737, 18.632], [7.676, 7.679, 22.952], [1.082, 0.332, 17.639], [0.851, 9.407, 19.041], [1.17, 7.59, 18.6], [7.676, 1.179, 21.37], [0.677, 2.429, 22.953], [2.439, 6.696, 15.496], [2.428, 8.827, 23.384], [2.896, 8.655, 16.016], [0.679, 3.9, 21.564], [0.673, 1.178, 21.368], [2.428, 3.578, 23.382], [9.426, 6.383, 23.322], [7.674, 6.429, 21.368], [2.968, 2.35, 19.076], [5.895, 4.865, 16.423], [5.925, 6.386, 23.322], [9.427, 3.575, 23.376], [4.138, 7.748, 18.385], [2.43, 10.265, 21.856], [10.209, 1.811, 18.9], [5.927, 1.137, 23.325], [5.927, 5.016, 21.851], [6.513, 9.767, 17.067], [9.391, 5.333, 19.738], [7.79, 6.251, 18.897], [4.235, 6.049, 19.25], [7.677, 9.152, 21.564], [5.927, 10.266, 21.855], [9.428, 8.823, 23.376], [5.928, 3.577, 23.379], [7.789, 9.903, 18.608], [4.175, 6.427, 21.365], [9.712, 1.394, 13.439], [9.406, 9.19, 17.487], [2.58, 10.203, 19.753], [4.24, 4.591, 17.742], [4.177, 3.9, 21.565], [4.177, 7.678, 22.952], [1.517, 0.541, 14.396], [2.416, 5.182, 19.56], [7.678, 2.43, 22.953], [7.408, 3.072, 19.312], [5.731, 1.021, 16.18], [4.177, 9.15, 21.566], [5.623, 2.226, 19.055], [2.479, 0.142, 16.128], [5.151, 8.116, 16.677], [9.429, 10.265, 21.853], [0.681, 9.152, 21.566], [2.428, 5.015, 21.852], [7.677, 3.902, 21.563], [9.439, 6.466, 17.448], [5.848, 10.282, 19.705], [6.061, 5.188, 19.762], [9.65, 10.36, 19.716], [4.176, 0.519, 14.955], [9.427, 1.133, 23.325], [0.676, 6.426, 21.368], [0.64, 3.502, 18.168], [7.452, 4.332, 17.792], [1.773, 5.323, 16.854], [7.665, 8.121, 19.243], [2.574, 3.556, 17.706], [6.676, 0.659, 14.525], [4.436, 6.369, 15.82], [0.155, 4.929, 15.358], [6.591, 7.176, 14.045], [2.664, 2.378, 16.307], [5.433, 8.704, 14.662], [8.738, 3.811, 14.082], [4.285, 0.882, 19.334], [9.486, 7.995, 15.968], [7.935, 7.55, 15.244], [5.288, 10.197, 13.483], [6.374, 6.661, 17.4], [2.294, 2.458, 14.405], [0.442, 6.98, 15.235], [7.784, 1.17, 13.14], [6.517, 5.163, 14.523]]}, "run_times": ["melt and quench of 2 cells with the learned potential PET-MAD, 64 runs (164 atoms): 1,994 to 6,087 s each on 4 vCPUs (AMD EPYC, Intel Xeon).", "r²SCAN relaxation, 128 runs (164 atoms): 133 to 857 s each on 16 vCPUs (AMD EPYC, Intel Xeon).", "HSE06 single point, 4 runs (164 atoms): 592 to 781 s each on 16 vCPUs (AMD EPYC, Intel Xeon)."]}